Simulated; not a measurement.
{"formula": "Na3PaGe2Te6", "space_group": "C2/m", "property": "band gap", "method": {"name": "HSE06, without phonons or spin–orbit coupling, but for the values that name the coupling", "program": "dft", "known_error": "In our three tests on gaps that end in an empty f level, HSE06 without spin–orbit coupling lay 0 to 1.1 eV above the measured optical gap."}, "notes": ["The change that spin–orbit coupling makes to the gap is from HSE06 made self-consistent with it.", "Coordinates of k are in the reciprocal axes of the conventional cell.", "The remaining notes are on the crystal's structure and ground state.", "Few compounds of Pa have been made, so a missing competing phase is likelier than usual."], "structure": {"cell": {"a": 7.56, "b": 13.095, "c": 7.688, "beta": 109.1}, "sites": [["Na", "2a", 0, 0, 0], ["Na", "4g", 0, 0.3317, 0], ["Pa", "2d", 0, 0.5, 0.5], ["Ge", "4h", 0, 0.1663, 0.5], ["Te", "4i", 0.2417, 0, 0.7252], ["Te", "8j", 0.2416, 0.3333, 0.7251]], "relaxed_in": "r²SCAN+rVV10", "starting_structure": "a calculated one from the Alexandria database"}, "values": {"band_gap_eV": 1.63, "gap_type": "indirect", "valence_top_at": "zone-boundary point k = (0, 1, 0)", "conduction_bottom_at": "zone-boundary point k = (0, 1, 0.5)", "least_direct_gap_eV": 1.71, "least_direct_gap_at": "zone-boundary point k = (0.5, 0.5, 0)", "band_gap_with_spin_orbit_eV": 1.48, "least_direct_gap_with_spin_orbit_eV": 1.56}, "ground_state": {"method": "r²SCAN+rVV10", "program": "dft", "energy_above_hull_meV_per_atom": 17, "band_gap_eV": 1.06, "band_gap_with_spin_orbit_eV": 0.87, "magnetic_order": "none"}, "run_times": {"this_property": ["HSE06 single point with band energies, 2 runs (12 atoms): 92 s (18 k-points, bands at 4 k-points) and 2.5 min (36 k-points, bands at 5 k-points) on 16 vCPUs (Intel Xeon).", "HSE06+SOC single point with band energies (12 atoms, 18 k-points, bands at 4 k-points): 4.7 min on 32 vCPUs (AMD EPYC).", "Together these used 3.6 vCPU-hours."]}}